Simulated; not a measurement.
{"formula": "Rb3Ag2CaCl9", "space_group": "P-3m1", "property": "plasma frequency and Fermi velocity", "method": {"name": "r²SCAN+rVV10", "program": "The DFT code and BoltzTraP2 26.3.1", "known_error": "In our tests on 28 metals, its plasma frequencies missed the measured ones by 13% in the median and were mostly too high, most of all in the magnets Fe and FeSn, at 1.7 and 2.6 times the measured."}, "notes": ["BoltzTraP2 interpolated the bands from 181 irreducible k-points. The sums over the Fermi surface are at 300 K, without spin–orbit coupling. The plasma frequency is Drude's, unscreened. All electrons are taken to have one mean free path λ, which isn't calculated. Correlations that make electrons heavier are left out."], "caution": "The crystal's structure or ground state is in some doubt; see the notes after the results.", "structure": {"cell": {"a": 7.267, "c": 8.953}, "sites": [["Rb", "1a", 0, 0, 0], ["Rb", "2d", "1/3", "2/3", 0.3341], ["Ag", "2d", "1/3", "2/3", 0.8439], ["Ca", "1b", 0, 0, 0.5], ["Cl", "3e", 0.5, 0, 0], ["Cl", "6i", 0.1697, 0.8303, 0.6752]], "relaxed_in": "r²SCAN+rVV10", "starting_structure": "a calculated one from the Alexandria database"}, "values": {"plasma_frequency_eV": 0.94, "rms_fermi_velocity_1e5_m_per_s": 1.85, "resistivity_times_mean_free_path_1e-16_ohm_m2": 113, "lowest_plasma_frequency_eV": 0.6, "highest_plasma_frequency_eV": 1.08, "resistivity_times_mean_free_path_along_best_axis_1e-16_ohm_m2": 91.7, "resistivity_times_mean_free_path_along_worst_axis_1e-16_ohm_m2": 213}, "ground_state": {"method": "r²SCAN+rVV10", "program": "dft", "energy_above_hull_meV_per_atom": 49, "magnetic_order": "none"}, "notes_on_the_results": {"notes": ["The plasma frequency is 1.08 eV in the ab plane and 0.60 along c, with a root mean square of 0.94. On their own k-mesh, these sums have 0.27 states per eV and atom at the Fermi level.", "The resistivity times λ is 91.7 × 10⁻¹⁶ Ω m² in the ab plane and 213 along c, with a harmonic mean of 113.", "The remaining notes are on the crystal's structure and ground state.", "The ground state's Fermi level lies about 0.2 eV below a gap of about 4.1 eV, with 2 holes between them for every 15 atoms.", "By the formula's charges, there are holes on its Ag or its anions, which r²SCAN+rVV10 may spread too far. So the real crystal may have moments or a gap, as most other salts with such holes do in our calculations."]}, "run_times": {"this_property": ["r²SCAN+rVV10 single point with band energies, 5 runs (15 atoms, 144 k-points): from 9 s (bands at 62 k-points) to 30 s (bands at 320 k-points) on 16 vCPUs, summing to 85 s.", "BoltzTraP2, band interpolation and Boltzmann transport, 3 runs (15 atoms, 2 bands): from 2 s (31 irreducible k-points) to 2 s (181 irreducible k-points) on 4 vCPUs, summing to 6 s.", "Together these used 23 vCPU-minutes."]}}